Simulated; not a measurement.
{"formula": "Ti2TaCu", "space_group": "P4/mmm", "property": "plasma frequency and Fermi velocity", "method": {"name": "r²SCAN", "program": "The DFT code and BoltzTraP2 26.3.1", "known_error": "In our tests on 28 metals, its plasma frequencies missed the measured ones by 13% in the median and were mostly too high, most of all in the magnets Fe and FeSn, at 1.7 and 2.6 times the measured."}, "notes": ["BoltzTraP2 interpolated the bands from 702 irreducible k-points. The sums over the Fermi surface are at 300 K, without spin–orbit coupling. The plasma frequency is Drude's, unscreened. All electrons are taken to have one mean free path λ, which isn't calculated. Correlations that make electrons heavier are left out."], "caution": "The crystal's structure or ground state is in some doubt; see the notes after the results.", "values": {"plasma_frequency_eV": 3.7, "rms_fermi_velocity_1e5_m_per_s": 2.8, "resistivity_times_mean_free_path_1e-16_ohm_m2": 11.0, "lowest_plasma_frequency_eV": 2.9, "highest_plasma_frequency_eV": 4.05, "resistivity_times_mean_free_path_along_best_axis_1e-16_ohm_m2": 9.59, "resistivity_times_mean_free_path_along_worst_axis_1e-16_ohm_m2": 15.4}, "structure": {"cell": {"a": 2.887, "c": 7.696}, "sites": [["Ti", "2g", 0, 0, 0.272], ["Ta", "1c", 0.5, 0.5, 0], ["Cu", "1d", 0.5, 0.5, 0.5]], "relaxed_in": "r²SCAN", "starting_structure": "a calculated one from the Alexandria database"}, "ground_state": {"method": "r²SCAN", "program": "dft", "energy_above_hull_meV_per_atom": 76, "magnetic_order": "none"}, "notes_on_the_results": {"notes": ["The plasma frequency is 4.05 eV in the ab plane and 2.90 along c, with a root mean square of 3.70. On their own k-mesh, these sums have 1.07 states per eV and atom at the Fermi level.", "The resistivity times λ is 9.59 × 10⁻¹⁶ Ω m² in the ab plane and 15.4 along c, with a harmonic mean of 11.0.", "The remaining notes are on the crystal's structure and ground state.", "The crystal's relaxation moved far from the starting structure."]}, "run_times": {"this_property": ["r²SCAN single point with band energies, 5 runs (4 atoms, 726 k-points): from 6 s (bands at 320 k-points) to 15 s (bands at 288 k-points) on 4 vCPUs, summing to 54 s.", "BoltzTraP2, band interpolation and Boltzmann transport, 3 runs (4 atoms, 5 bands): from 5 s (126 irreducible k-points) to 6 s (702 irreducible k-points) on 4 vCPUs (Intel Xeon), summing to 16 s.", "Together these used 4.7 vCPU-minutes."]}}